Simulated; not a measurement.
{"formula": "Rb3Bi3NpS8", "space_group": "R-3m", "property": "Mössbauer parameters", "of": {"nucleus": "237Np"}, "method": {"name": "r²SCAN+rVV10", "program": "dft", "known_error": "In our tests its isomer shifts missed 6 measured ones by 6 mm/s on average, of a range of 92."}, "notes": ["The parameters are for atoms at rest. They are calculated with harder PAW data than usual. Velocities are for the γ ray of 59.54 keV. The coupling is eQVzz, for the ground level's tabulated quadrupole moment Q of +3886 mb (Stone, IAEA, INDC(NDS)-0833, 2021).", "The isomer shift is against NpAl₂, from the density at the nucleus by a straight line that is fitted to the measured shifts of 6 sites. So few sites, of which only one is in a metal, make the known error itself unsure. The one of Np(VI) was missed by 16 mm/s when it was left out of the fit. We haven't compared this nucleus's calculated couplings with measured ones.", "Spin–orbit coupling is left out, which can move the gradients at and beside Bi and Np. In our tests it moved some heavy elements' by next to nothing, and Bi's in Bi₂Se₃ by over half.", "The gradients are those of the magnetic state, whose order, uneven filling of the orbitals or slight distortion can give a site a gradient or an asymmetry that the structure's symmetry forbids.", "The remaining notes are on the crystal's structure and ground state.", "A partly filled 5f shell has several states in r²SCAN, and a calculation can end in one that is up to 0.1 eV per atom above the lowest, with another gap and another ranking of the magnetic orders.", "The ground state's moments on neptunium are the spins alone, without the orbital moments that spin–orbit coupling brings. The real moments on neptunium, and their order, may be quite different, or they may vanish.", "r²SCAN puts the filled 5f levels of neptunium too high and the empty ones too low, so the real gap may be much wider than r²SCAN's.", "With spin–orbit coupling a gap in r²SCAN+rVV10 is usually too narrow, so it needn't be nearer the real one than the gap without.", "r²SCAN+rVV10 can choose the wrong magnetic order, or give one to a crystal that really has none."], "caution": "The crystal's structure or ground state is in some doubt; see the notes after the results.", "structure": {"cell": {"a": 8.164, "c": 23.319}, "sites": [["Rb", "9d", 0.5, 0, 0.5], ["Bi", "9e", 0.5, 0, 0], ["Np", "3a", 0, 0, 0], ["S", "6c", 0, 0, 0.2659], ["S", "18h", 0.1599, 0.8401, 0.0642]], "relaxed_in": "r²SCAN+rVV10", "starting_structure": "a calculated one from the Alexandria database"}, "values": {"sites": {"Np": {"isomer_shift_mm_per_s": -5, "quadrupole_coupling_mm_per_s": null}}}, "ground_state": {"method": "r²SCAN+rVV10", "program": "dft", "energy_above_hull_meV_per_atom": 0, "magnetic_order": "antiferromagnetic", "kind_of_order_is_decided_in_this_method": false}, "notes_on_the_results": {"notes": ["At Np the calculation gives a quadrupole coupling eQVzz of +15.22 mm/s, from Vzz = +7.78 along c and η = 0.01, with Vzz in 10²¹ V/m².", "No quadrupole coupling is given as a value, since the f shell may be partly filled, and this calculation can't be relied on for which of its orbitals are filled.", "No hyperfine field is given, since at Np it usually comes mostly from the 5f electrons' orbital moment, which needs spin–orbit coupling.", "The remaining notes are on the crystal's structure and ground state.", "The magnetic order is undecided, since the orders that were compared may have ended in different structures or states.", "The ground state's band edges weren't searched for again with spin–orbit coupling, so its gap with that may be too wide."]}, "run_times": {"this_property": ["r²SCAN+rVV10 single point with electric field gradients (30 atoms, 54 k-points, spin-polarised, 800 eV cutoff): 24 min on 16 vCPUs (AMD EPYC)."]}}